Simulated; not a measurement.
{"formula": "CaNiPt3B", "space_group": "Cmmm", "property": "electric field gradients and quadrupole couplings", "method": {"name": "r²SCAN", "program": "our DFT code", "known_error": "These runs use our DFT code's usual PAW data, as the ground state did."}, "notes": ["The gradients are for atoms at rest. Vzz is the tensor's principal value of largest size. A coupling is the size of eQVzz/h, for the isotope's tabulated quadrupole moment Q (Stone, IAEA, INDC(NDS)-0833, 2021). A site's number counts its element's sites in the structure's order.", "Spin–orbit coupling is left out, which can move the gradients at and beside Pt. In our tests it moved some heavy elements' by next to nothing, and Bi's in Bi₂Se₃ by over half.", "The gradients are those of the magnetic state, whose order, uneven filling of the orbitals or slight distortion can give a site a gradient or an asymmetry that the structure's symmetry forbids. Where it makes a site's atoms differ, the largest is given. An NQR line leaves out the hyperfine field of that order, which would split it.", "The remaining notes are on the crystal's structure and ground state.", "r²SCAN can give a metal moments that are too large, or that the real one lacks, and can choose the wrong order."], "caution": "Some of these results are doubtful; see the notes after them.", "structure": {"cell": {"a": 5.465, "b": 9.437, "c": 7.155}, "sites": [["Ca", "2a", 0, 0, 0], ["Ca", "2d", 0, 0, 0.5], ["Ni", "4i", 0, 0.3454, 0], ["Pt", "4l", 0, 0.5, 0.2961], ["Pt", "8m", 0.25, 0.25, 0.2851], ["B", "4j", 0, 0.3291, 0.5]], "relaxed_in": "r²SCAN", "starting_structure": "a calculated one from the Open Quantum Materials Database"}, "values": {"sites": {"Ca1": {"Vzz_1e21_V_per_m2": 1.9, "asymmetry": 0.2, "isotope": "43Ca", "quadrupole_coupling_size_MHz": 1.88, "highest_NQR_line_MHz": 0.401}, "Ca2": {"Vzz_1e21_V_per_m2": 1.99, "asymmetry": 0.26, "isotope": "43Ca", "quadrupole_coupling_size_MHz": 1.97, "highest_NQR_line_MHz": 0.419}, "Ni": {"Vzz_1e21_V_per_m2": -2.31, "asymmetry": 0.98, "isotope": "61Ni", "quadrupole_coupling_size_MHz": 9.06, "highest_NQR_line_MHz": 5.2}, "Pt1": {"Vzz_1e21_V_per_m2": -17.5, "asymmetry": 0.8, "Vzz_axis": "along b"}, "Pt2": {"Vzz_1e21_V_per_m2": -22.6, "asymmetry": 0.22, "Vzz_axis": "at 45° to its shortest bond (to B)"}, "B": {"Vzz_1e21_V_per_m2": -0.31, "asymmetry": 0.52, "isotope": "11B", "quadrupole_coupling_size_MHz": 0.308, "highest_NQR_line_MHz": 0.161}}}, "ground_state": {"method": "r²SCAN", "program": "our DFT code", "energy_above_hull_meV_per_atom": 64, "magnetic_order": "antiferromagnetic"}, "notes_on_the_results": {"notes": ["By Löwdin's projections in our DFT code, Pt1's d orbitals hold 8.91 electrons, and dxy + dx²−y² − (dxz + dyz)/2 − dz² is +0.18, with z along the axis of Vzz; Pt2's d orbitals hold 8.93 electrons, and dxy + dx²−y² − (dxz + dyz)/2 − dz² is +0.18, with z along the axis of Vzz. These counts move charge from anions to cations, so they compare only between sites with like neighbours, and to about 0.03 electron. A positive imbalance makes Vzz more positive, but uneven p orbitals, which aren't counted, often outweigh it.", "The gradient at Pt1 and Pt2 is what is left of large parts that cancel.", "The gradient at Ni is less sure than the known error says. In our repeats of gradients over 0.3 × 10²¹ V/m² that passed our other checks, our DFT code's and VASP's sizes differed by over a quarter at 17 of 48 sites of Ni, against 4% of the sites of most other elements.", "At Ca1, Ca2, Ni and B, a coarser mesh of k-points may change the gradient by up to a quarter, or by 0.04 × 10²¹ V/m² where it is small.", "We haven't compared a gradient at Pt1 and Pt2 with measurement, so the known error doesn't cover it.", "Where the asymmetry is near 1, Vzz's sign and axis say little.", "The remaining notes are on the crystal's structure and ground state.", "The crystal's relaxation began in space group P6/mmm with 12 atoms in the primitive cell, and didn't keep that symmetry."]}, "run_times": {"this_property": ["Our DFT code, r²SCAN single point with electric field gradients (24 atoms, 540 k-points, spin-polarised): 6.4 min on 16 vCPUs (Intel Xeon).", "Our DFT code, r²SCAN single point with electric field gradients on a coarser k-mesh as a check (24 atoms, 240 k-points, spin-polarised): 3.0 min on 16 vCPUs (Intel Xeon).", "Our DFT code, r²SCAN single point (24 atoms, 350 k-points, spin-polarised): 1.7 min on 16 vCPUs (AMD EPYC).", "Together these used 3.0 vCPU-hours."]}}